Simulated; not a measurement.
{"formula": "NaLaGa4S8", "space_group": "Fddd", "property": "point defect", "of": {"defect": "Mg on Ga's site", "site": ["Ga", "32h", 0.0855, 0.3047, 0.2501]}, "method": {"name": "r²SCAN supercell at one k-point, searched from several starting structures in PBEsol, corrected for its size, and set against HSE06's band edges", "program": "VASP 6.6.1, with our DFT code for the band edges and the permittivity, and pydefect 0.10.1 for the correction", "known_error": "Twenty-four acceptors' levels were 0.26 eV from measured ones on average, and mostly too deep, and localised holes were up to 0.8 eV too deep; formation energies were 0.5 eV off for Schottky and Frenkel pairs, nearly all in halides, and a like calculation of neutral oxygen vacancies was 0.8 eV off."}, "notes": ["The remaining notes are on the crystal's structure and ground state.", "The gap in r²SCAN is typically 20 to 30% too narrow, by our tests."], "caution": "Some of these results are doubtful; see the notes after them.", "values": {"host_band_gap_eV": 3.22, "stable_charges": [1, 0, -1], "transition_levels": [{"charges": "+1/0", "above_valence_band_eV": null, "below_conduction_band_eV": null}, {"charges": "0/-1", "above_valence_band_eV": 0.66, "below_conduction_band_eV": 2.57, "kind": "hole localised at the defect"}], "formation_energy_with_fermi_level_at_valence_band_top_eV": {"+1": 1.39, "0": 1.51, "-1": 2.17}, "formation_energy_with_fermi_level_in_mid_gap_eV": 0.56, "growth_for_these_energies": {"favours_the_defect": "most", "chemical_potentials_from_elements_at_0_K_eV": {"Mg": -3.35, "Ga": -2.17}, "in_equilibrium_with": ["elemental S", "solid LaS₂ from the Materials Project", "solid MgS from the Materials Project", "solid NaGaS₂ (structure by analogy)"]}, "unpaired_electrons": {"+1": 0, "0": 1, "-1": 0}, "capture_of_a_carrier": {"charge_before": 0, "captures": "electron", "zero_phonon_line_eV": 2.57, "relaxation_energy_eV": 0.65, "mean_phonon_energy_meV": 27, "huang_rhys_factor": 24.4, "classical_barrier_to_nonradiative_capture_eV": 1.41, "emission_peak_if_radiative_eV": 1.92, "emission_width_at_300_K_eV": 0.45}}, "structure": {"origin_choice": 2, "cell": {"a": 12.205, "b": 20.365, "c": 20.518}, "sites": [["Na", "16g", 0.125, 0.125, 0.3719], ["La", "8a", 0.125, 0.125, 0.125], ["La", "8b", 0.125, 0.125, 0.625], ["Ga", "32h", 0.0855, 0.3047, 0.2501], ["Ga", "32h", 0.1244, 0.2612, 0.7522], ["S", "32h", 0.0034, 0.3438, 0.4974], ["S", "32h", 0.0022, 0.0016, 0.0838], ["S", "32h", 0.0042, 0.0019, 0.5834], ["S", "32h", 0.0149, 0.0802, 0.751]], "relaxed_in": "r²SCAN", "starting_structure": "a calculated one from the Materials Project"}, "ground_state": {"method": "r²SCAN", "program": "our DFT code", "energy_above_hull_meV_per_atom": 0, "magnetic_order": "none"}, "notes_on_the_results": {"notes": ["Charges from +1 to −1 were calculated, in a supercell of 56 atoms whose images lie 11.9 Å apart. There, at one mean-value k-point, away from Γ, VASP relaxed ten defect structures with PBEsol, and then, with r²SCAN, the best at each charge that the defect held. A relaxation stops, often at its first step in the second functional, once it is predicted to gain under 4 meV more in the first or 8 meV in the second, and that gain is counted. One that runs out of steps may have up to 50 meV left. The size correction (after Kumagai and Oba) uses a static permittivity of 9.1 to 11.0 by axis. Of two sites it is on the one that is lowest at a charge of −1, by 0.05 eV in PBEsol. Its other charges were started only there, and on another site its levels may differ.", "Aligned by the mean electrostatic potential, HSE06's valence-band top lies 0.40 eV below r²SCAN's, and its conduction-band bottom 0.25 eV above r²SCAN's, whose gap is 2.58 eV with the supercell's settings. Unless it is said below, a deep level stays put while those edges move, so its depth changes by that edge's shift.", "The level (+1/0) isn't settled, since if the localised hole comes out too deep, it comes out too near the valence band. The crossing (+1/−1) doesn't depend on that, and lies 0.39 eV above the valence-band top. At the level (0/−1) the hole is localised on a pair of S that were 3.67 Å apart. Its energy is taken from the orbital that it empties, in the distorted cell with that orbital filled, since r²SCAN would spread it out, and moves with the valence-band top from r²SCAN to HSE06.", "At a charge of −1, it has 4 S at 2.36 to 2.43 Å, where Ga had 4 S at 2.25 to 2.30 Å. At a charge of +1, it has 4 S at 2.39 to 2.88 Å, where Ga had 4 S at 2.25 to 2.30 Å, and two S have formed a bond of 2.12 Å. At a charge of 0 the defect has the localised hole. It is shared by two S, which close from 3.67 to 3.27 Å and hold 42% and 31% of its orbital.", "At a charge of 0 the defect can capture an electron from the conduction-band bottom, which frees 2.57 eV. The atoms then move, by 3.9 amu^½ Å in mass-weighted distance, and give 0.65 eV to phonons, so the emission peaks at 1.92 eV. Of that relaxation, 0.17 eV is the correction for the cell's size, mostly for the ions' polarisation beyond it. The motion and its forces are only those within the cell. By the forces that set off that motion, the phonons' mean energy is 27 meV, and so the Huang–Rhys factor is 24. That makes the band 0.31 eV wide at half its height in the cold, and 0.45 eV at 300 K. The two states' parabolas cross 1.4 eV up, which is the classical barrier to capture without light. Any error in HSE06's gap passes into these energies. Stiff modes rule the phonons' mean energy, so the Huang–Rhys factor is a lower bound. In our tests in GaN, this method's emission peaks were 0.15 to 0.9 eV too low.", "Much of the conduction-band bottom lies on La, whose 4f levels r²SCAN misplaces, so the defect's levels are less sure than usual.", "These numbers aren't settled, and are only for information. Counted from the valence-band top, the runs put the level (+1/0) at 0.12 eV.", "With the Fermi level less than 1.05 eV below the conduction-band bottom its energy is below zero, so it would form until it had pushed the Fermi level back.", "The charge 0 is stable by only 0.27 eV, which is within this method's error, so it may not be stable at all. This Mg has no valence electron left to give once the defect's charge is −1, so at +1 the further holes are on the host's atoms. Only the nearest neighbours are listed, so longer bonds may be left out. HSE06 often makes so wide a gap too narrow, by a few tenths of an eV or, in the widest, by over 2 eV, so levels may lie further from one edge or both than is given, and one just inside the true gap may be missed. The edges' error also passes into the formation energies of charged states, and of those with a shallow or localised carrier."]}, "run_times": {"this_property": ["Our DFT code, r²SCAN single point (56 atoms, 2×2×2 k-mesh): 27 s on 4 vCPUs (AMD EPYC).", "Our DFT code, HSE06 single point (56 atoms, 4 k-points): 2.7 min on 32 vCPUs (Intel Xeon).", "Our DFT code, r²SCAN single point with band energies (56 atoms, 3×3×3 k-mesh, bands at 4 k-points): 14 s on 16 vCPUs (AMD EPYC).", "Our DFT code, r²SCAN DFPT Γ-point phonons, permittivity and Born charges with their ground state (56 atoms, 16 k-points, further k-points of its own for the field's response): 8.1 min on 16 vCPUs (AMD EPYC).", "pydefect, finite-size charge corrections, 17 runs: 1 to 3 s each on 4 vCPUs (AMD EPYC), summing to 33 s.", "Its runs, timed or not, include those on the perfect crystal, and any on an element, but not those behind its hull of competing phases."]}}